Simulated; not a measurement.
{"formula": "Zr4PdAg", "space_group": "P4/mmm", "property": "plasma frequency and Fermi velocity", "method": {"name": "r²SCAN", "program": "The DFT code and BoltzTraP2 26.3.1", "known_error": "In our tests on 28 metals, its plasma frequencies missed the measured ones by 13% in the median and were mostly too high, most of all in the magnets Fe and FeSn, at 1.7 and 2.6 times the measured."}, "notes": ["BoltzTraP2 interpolated the bands from 164 irreducible k-points. The sums over the Fermi surface are at 300 K, without spin–orbit coupling. The plasma frequency is Drude's, unscreened. All electrons are taken to have one mean free path λ, which isn't calculated. Correlations that make electrons heavier are left out."], "structure": {"cell": {"a": 3.297, "c": 11.413}, "sites": [["Zr", "2g", 0, 0, 0.3321], ["Zr", "2h", 0.5, 0.5, 0.1512], ["Pd", "1a", 0, 0, 0], ["Ag", "1d", 0.5, 0.5, 0.5]], "relaxed_in": "r²SCAN", "starting_structure": "a calculated one from the Open Quantum Materials Database"}, "values": {"plasma_frequency_eV": 3.8, "rms_fermi_velocity_1e5_m_per_s": 5.08, "resistivity_times_mean_free_path_1e-16_ohm_m2": 18.7, "lowest_plasma_frequency_eV": 3.17, "highest_plasma_frequency_eV": 4.07, "resistivity_times_mean_free_path_along_best_axis_1e-16_ohm_m2": 15.6, "resistivity_times_mean_free_path_along_worst_axis_1e-16_ohm_m2": 30.6}, "ground_state": {"method": "r²SCAN", "program": "dft", "energy_above_hull_meV_per_atom": 0, "magnetic_order": "none"}, "notes_on_the_results": {"notes": ["The plasma frequency is 4.07 eV in the ab plane and 3.17 along c, with a root mean square of 3.80. On their own k-mesh, these sums have 0.44 states per eV and atom at the Fermi level.", "The resistivity times λ is 15.6 × 10⁻¹⁶ Ω m² in the ab plane and 30.6 along c, with a harmonic mean of 18.7."]}, "run_times": {"this_property": ["r²SCAN single point with band energies, 2 runs (6 atoms, 392 k-points): 12 s (bands at 72 k-points) and 15 s (bands at 164 k-points) on 4 vCPUs (AMD EPYC).", "r²SCAN single point with band energies (6 atoms, 392 k-points, bands at 320 k-points): 8 s on 16 vCPUs (AMD EPYC).", "BoltzTraP2, band interpolation and Boltzmann transport, 2 runs (6 atoms, 5 bands): 5 s (164 irreducible k-points) and 6 s (72 irreducible k-points) on 4 vCPUs (AMD EPYC).", "Together these used 4.7 vCPU-minutes."]}}